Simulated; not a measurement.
{"formula": "Pd2HfAl", "space_group": "Fm-3m", "property": "relaxed structure and ground state", "method": {"name": "PBE0", "program": "dft", "in_general": "The crystal is relaxed with density functional theory in a plane-wave PAW code, using PBE0, a hybrid functional with a quarter of exact exchange, with spin. DFT starts from a learned potential's guess (PET-MAD or PET-OMat) where that lies near the starting structure, and from the starting structure too where the guess goes far. A few collinear magnetic orders are tried wherever a moment survives, and the relaxation keeps the starting symmetry unless such an order lowers it. All this is at 0 K, for perfectly ordered crystals, without zero-point energy, spin–orbit coupling, a Hubbard U or long-range dispersion forces. Here r²SCAN relaxes each crystal first and searches its magnetic orders. PBE0 then relaxes it again on a coarser k-mesh, and its energy is corrected to the usual mesh by the change that r²SCAN shows between the two. In HSE06, where we tested it, that leaves an error of about 2 meV per atom in an insulator, and up to 20 in a metal. Where both functionals give a crystal no moments and a gap of over 0.15 eV, and r²SCAN shows that the coarser mesh displaces its structure, that is corrected in the same way."}, "notes": ["PBE0 began from r²SCAN's result, and ran on a coarser k-mesh. Its energy is corrected to the usual mesh by the change that r²SCAN shows between the two, which in a metal leaves it uncertain by 5 to 20 meV per atom."], "structure": {"cell": {"a": 6.394}, "sites": [["Pd", "8c", 0.25, 0.25, 0.25], ["Hf", "4a", 0, 0, 0], ["Al", "4b", 0.5, 0.5, 0.5]], "relaxed_in": "PBE0", "starting_structure": "a calculated one from the Materials Project", "before_relaxation": {"space_group": "Fm-3m", "cell": {"a": 6.379}, "sites": [["Pd", "8c", 0.25, 0.25, 0.25], ["Hf", "4a", 0, 0, 0], ["Al", "4b", 0.5, 0.5, 0.5]]}}, "values": {"volume_Å3_per_atom": 16.34, "density_g_per_cm3": 10.63, "formation_energy_eV_per_atom": -0.951, "band_gap_eV": 0.0, "magnetic_order": "none"}, "notes_on_the_results": {"notes": ["Relaxed Pd₂HfAl: space group Fm-3m, 4 atoms in the primitive cell, 16.34 Å³ per atom, 10.63 g/cm³", "Neighbours: Pd has 4 Hf at 2.77 Å, 4 Al at 2.77 Å and 6 Pd at 3.20 Å. Hf has 8 Pd at 2.77 Å and 6 Al at 3.20 Å. Al has 8 Pd at 2.77 Å and 6 Hf at 3.20 Å.", "Formation energy: −0.951 eV per atom, from fcc Pd (space group Fm-3m, ferromagnetic in the lowest state that our search found in PBE0, unlike the real metal), hcp Hf (space group P6_3/mmc) and fcc Al (space group Fm-3m).", "Magnetism: no moments. No lower state with moments came from a search in r²SCAN, or from a start with high spins in PBE0.", "r²SCAN had relaxed the crystal to 16.28 Å³ per atom.", "Band gap (PBE0): none, so it is a metal."]}, "run_times": {"this_calculation": ["r²SCAN single point, 9 runs: from 3 s (4 atoms, 5×5×5 k-mesh, spin-polarised) to 9 s (8 atoms, 256 k-points, spin-polarised, light settings) on 4 vCPUs, summing to 52 s.", "r²SCAN relaxation, 2 runs (4 atoms, 4 steps): 6 s (8×8×8 k-mesh) and 9 s (15×15×15 k-mesh) on 4 vCPUs (AMD EPYC).", "PBE0 single point, 3 runs (4 atoms, 7×7×7 k-mesh): from 69 s to 2.5 min (spin-polarised) on 16 vCPUs, summing to 5.2 min.", "PBE0 relaxation (4 atoms, 7×7×7 k-mesh, 4 steps): 98 s on 16 vCPUs (AMD EPYC).", "Together these used 1.9 vCPU-hours."]}}